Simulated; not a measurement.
{"formula": "K2MnP2O7", "space_group": "P2_1/c", "property": "magnetic ground state among collinear orders", "method": {"name": "r²SCAN+U (U = 1.7 eV on Mn)", "program": "dft", "known_error": "On oxides and halides with a U in our tests, it told rightly whether a magnet has a net moment or is an antiferromagnet in 158 of 184, missed measured ordered moments by 0.3 μB on average, and gave an order to 10 of 11 that really have none. Its competing phases and elements may have used any of our builds. Put on one zero, their energies agreed within 0.13 meV per atom in nine of ten, but about one magnetic run in fifty ended in another state."}, "notes": ["The moments are spins alone, and a site's is that within a sphere whose radius is about 0.4 of its atom's shortest bond.", "In our tests on oxides of divalent Mn or Ni, the gap in r²SCAN with a U was mostly too narrow, by up to 1.8 eV."], "caution": "Some of these results are doubtful; see the notes after them.", "values": {"magnetic_order": "antiferromagnetic", "kind_of_order_is_decided_in_this_method": true, "net_moment_μB_per_formula_unit": 0.0, "site_moments_μB": {"Mn": [4.29, -4.29]}, "list_of_orders": [{"order": "spins opposed in none of the Mn–Mn pairs at 5.41 Å, all at 5.51 Å, all at 5.53 Å, none at 5.59 Å and half at 6.47 Å", "energy_meV_per_magnetic_atom": -1.4}, {"order": "spins opposed in none of the Mn–Mn pairs at 5.41 Å, all at 5.51 Å, all at 5.53 Å, all at 5.59 Å and half at 6.47 Å", "energy_meV_per_magnetic_atom": -1.2}, {"order": "the ground state's order (spins opposed in all of the Mn–Mn pairs at 5.41 Å, all at 5.51 Å, none at 5.53 Å, all at 5.59 Å and all at 6.47 Å)", "energy_meV_per_magnetic_atom": -1.1}, {"order": "spins opposed in all of the Mn–Mn pairs at 5.41 Å, all at 5.51 Å, none at 5.53 Å, all at 5.59 Å and none at 6.47 Å", "energy_meV_per_magnetic_atom": -1.1}, {"order": "parallel spins", "energy_meV_per_magnetic_atom": 0}]}, "structure": {"cell": {"a": 9.573, "b": 5.532, "c": 13.832, "beta": 117.54}, "sites": [["K", "4e", 0.0063, 0.2318, 0.1352], ["K", "4e", 0.4643, 0.2249, 0.322], ["Mn", "4e", 0.2683, 0.2409, 0.5196], ["P", "4e", 0.1687, 0.7405, 0.1388], ["P", "4e", 0.3277, 0.7224, 0.3799], ["O", "4e", 0.0086, 0.2299, 0.4314], ["O", "4e", 0.1854, 0.7004, 0.7598], ["O", "4e", 0.2455, 0.5449, 0.614], ["O", "4e", 0.2508, 0.5011, 0.146], ["O", "4e", 0.283, 0.0311, 0.8984], ["O", "4e", 0.3127, 0.5898, 0.9539], ["O", "4e", 0.4789, 0.7322, 0.3699]], "relaxed_in": "r²SCAN+U (U = 1.7 eV on Mn)", "starting_structure": "a calculated one from the Materials Project"}, "ground_state": {"method": "r²SCAN+U", "program": "dft", "energy_above_hull_meV_per_atom": 0}, "notes_on_the_results": {"notes": ["By their coarse meshes of k-points, the list's energies can be several meV off.", "Spins are opposed in all of the Mn–Mn pairs at 5.41 Å and in all at 5.51 Å. The spins form alternating (100) layers, 3.9 to 4.6 Å apart.", "No state is clearly lower than this one, of those found from 13 collinear starts. The list's distances and energies, per Mn, are from rougher runs with fewer k-points, on the structure relaxed from parallel spins. With the full k-points, and relaxed only where that promised a gain, this state lies 1.1 meV per Mn below parallel spins. Relaxing this order promised next to no gain, so its structure is the one to which the parallel start relaxed. The list leaves out further states, from −0.8 up."]}}